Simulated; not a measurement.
{"step": "CH3OH* → CH2OH* + H*", "covered_by": "O*, 12 in the cell, or 10.7 a nm²", "face": "Mo(110)", "about": "Part of a network of reactions for the thermal atomic layer deposition of Mo on itself. The slab was cut from the crystal at rev-vdW-DF2's lattice (a = 3.149 Å), and is 6.7 Å thick, with its lowest 50% of atoms held. In rev-vdW-DF2's tests of this slab with Cl, CO and an adatom, a finer k-mesh than the energies' moved an energy of adsorption by up to 0.03 eV (1.5%), a wider cell (where the site was the same) by 0.02 eV (0.8%), and more held layers by 0.02 eV (0.9%), where the percentages are of those energies' mean size. ", "method": "Plane-wave PAW DFT in our DFT code. rev-vdW-DF2 made the structures and vibrations, from starts that learned potentials proposed, and r²SCAN+rVV10, optB88-vdW and RPBE are single points on those structures. optB88-vdW is close kin to rev-vdW-DF2, so their agreement shows little. RPBE has no dispersion, so it binds large fragments too weakly, to the slab and to each other. A star marks what is adsorbed. Energies are electronic, with no zero-point energy unless they say so. PET-MAD ran with D3 dispersion. The slab is Mo64, with its lowest 32 atoms held, in a cell of 1.12 nm² by 25 Å, with a dipole correction. Its k-mesh is 2×2 shifted for structures and 3×3 for energies, which are extrapolated from a Gaussian smearing of 0.2 eV. Each energy had a search for lower electronic states. rev-vdW-DF2's also tested for a magnet, and the other methods have spin only where it found one. In a bond or a structure the slab's atoms are marked (s) and the layer's (l), and z is from the slab's highest atom under the layer alone. Atoms count as bonded within 1.22 times the sum of their covalent radii plus 0.1 Å, and hollows of different stacking aren't told apart. Wavenumbers are with the slab held still, so by the reduced mass the stretch of a bond to one of its atoms is too low, by up to about half where that atom is much the lighter. The layer is held still too, so the stretch of a heavy atom's bond to one of its light atoms can be several times too low. The layer's copies are spectators, and whatever the equation names is added to them. Every structure has that same count, which stay whole on the slab but are arranged anew, and its energy is taken against the layer alone, as its own search arranged it, which needn't be the lowest way. What is added can squeeze the spectators into the rest of a small cell, which can cost more than on a wide face at this coverage. Only a metal atom that is added, bare or in a complex, may bond to spectators, and not if one of its ligands is their like. Any other bond to one counts as another species, and so as another step. Whether such a layer would form, or last at a process's temperature, isn't tested here. Each reactant and product is at its lowest found, in a cell of its own with the whole layer.", "the_layer_alone_in_rev-vdW-DF2": {"copies_by_their_bonds": {"O to 3 Mo": 11, "O to 4 Mo": 1}}, "search": "The learned potential PET-MAD began 18 scans and 40 guesses with the bonds half made, tried tops in 112 further arrangements of the spectators, and refined the lowest. DFT tried 3 of its lowest paths, and a lower one may exist. Moves between sites, of the spectators too, are taken to be faster than the step.", "known_errors": ["Against 15 barriers of small molecules on Ru, Rh, Ir and NiAl, derived from measurements (three are those of functionals that match molecular beams, one of them RPBE), the mean absolute error was 0.41 eV (46% of the mean size) in rev-vdW-DF2, 0.50 (55%) in r²SCAN+rVV10, 0.35 (39%) in optB88-vdW and 0.16 (18%) in RPBE. On average rev-vdW-DF2 put the 7 from the gas 0.56 eV (77%) too low, the 5 splittings on the surface 0.29 eV (31%) too low and the 3 recombinations 0.28 eV (22%) too high. In rev-vdW-DF2, 29 differences between them of over 0.2 eV (0.87 on average) were 58% off, and 86% had the right sign. So rev-vdW-DF2 missed our pass mark (0.2 eV and 25%, with differences under 50% off and 85% right in sign). RPBE met it. Trends between faces are barely tested. No measured case had a halogen, a precursor or a large ligand, or was on Mo or a silicide.", "That check is of clean faces. Among spectators only two values were checked, water's binding among O on Ru and CO's barrier to burning among O on Rh (with 0.44 of a layer, against the measured 0.5), and the mean absolute error was 0.18 eV (20% of the mean size) in rev-vdW-DF2, 0.33 (37%) in r²SCAN+rVV10, 0.18 (21%) in optB88-vdW and 0.27 (30%) in RPBE. These are too few for a pass.", "A lower arrangement may exist. A fragment that is no step's reactant has seldom had such a start.", "Of 161 random states and tops on covered faces, a search twice as long from another seed found one lower by over 0.1 eV for 29 (18%), by 1.12 eV at most, and only a higher one for 25. It found one for 1 of the 2 that had none.", "In 14 random cases with no spin in the narrower cells, VASP's r²SCAN+rVV10 gave the saddles' heights over their two ends within 0.008 eV of this program's on average (1.0% of their mean size), and 0.04 eV at worst."], "outcome": "The top is a saddle that was converged on DFT's forces, with a negative curvature along its mode. DFT relaxations from its two sides gave the structures before and after it. Those could stop at 0.05 eV/Å, so either may be a shelf and no true minimum.", "top_above_the_reactants_eV": {"covered": {"rev-vdW-DF2": 1.16, "r²SCAN+rVV10": 1.21, "optB88-vdW": 1.27, "RPBE": 1.36, "range": "0.20 eV, 16% of their mean size (0.11 eV without RPBE)"}, "clean": {"rev-vdW-DF2": 0.69, "r²SCAN+rVV10": 0.72, "optB88-vdW": 0.78, "RPBE": 0.91}}, "top_above_the_free_molecule_eV": {"covered": {"r²SCAN+rVV10": 0.01, "optB88-vdW": 0.18, "RPBE": 1.12, "signs": "too near zero to tell"}, "clean": {"rev-vdW-DF2": -0.15, "r²SCAN+rVV10": -0.25, "optB88-vdW": -0.09, "RPBE": 0.63}}, "top_above_the_products_eV": {"covered": {"rev-vdW-DF2": 1.01, "r²SCAN+rVV10": 1.08, "optB88-vdW": 1.02, "RPBE": 1.0, "range": "0.08 eV, 8% of their mean size (0.07 eV without RPBE)"}, "clean": {"rev-vdW-DF2": 1.25, "r²SCAN+rVV10": 1.38, "optB88-vdW": 1.25, "RPBE": 1.17}}, "reaction_energy_eV": {"covered": {"rev-vdW-DF2": 0.15, "r²SCAN+rVV10": 0.12, "optB88-vdW": 0.25, "RPBE": 0.37, "range": "0.25 eV, 112% of their mean size (0.13 eV without RPBE)", "signs": "agree"}, "clean": {"rev-vdW-DF2": -0.56, "r²SCAN+rVV10": -0.66, "optB88-vdW": -0.47, "RPBE": -0.26}}, "rise_of_the_top_from_the_clean_face_eV": {"r²SCAN+rVV10": 0.26, "optB88-vdW": 0.27, "RPBE": 0.49, "signs": "agree"}, "rates": {"about": "By transition-state theory, at kT/h over the highest in free energy of the top and the two sides, with no tunnelling, diffusion or count of equivalent paths. Where two fragments meet, a constant is per site, and is to be multiplied by both coverages. The adsorbate's atoms vibrate harmonically on a rigid slab, with imaginary modes and those under 50 cm⁻¹ raised to that, which understates the entropy of what is loosely bound. They leave out the layer's own vibrations and the entropy of its arrangements.", "°C": [200, 300, 400], "forward": {"rev-vdW-DF2_zero_point_change_to_the_top_eV": -0.16, "rev-vdW-DF2_prefactor_over_the_top_at_300_°C_per_s": "7.0e+11", "log10_rate_constant_per_s": {"rev-vdW-DF2": [1.2, 3.1, 4.4], "r²SCAN+rVV10": [0.7, 2.7, 4.1], "optB88-vdW": [0.0, 2.1, 3.6], "RPBE": [-1.0, 1.3, 2.9], "range": [2.2, 1.8, 1.5], "range_without_RPBE": [1.2, 1.0, 0.8]}}, "backward": {"rev-vdW-DF2_zero_point_change_to_the_top_eV": -0.01, "rev-vdW-DF2_prefactor_over_the_top_at_300_°C_per_s": "9.1e+12", "log10_rate_constant_per_s": {"rev-vdW-DF2": [2.3, 4.2, 5.5], "r²SCAN+rVV10": [1.5, 3.6, 5.0], "optB88-vdW": [2.2, 4.1, 5.4], "RPBE": [2.4, 4.3, 5.6], "range": [0.9, 0.7, 0.6], "range_without_RPBE": [0.8, 0.6, 0.5]}}, "from_the_gas": {"about": "Of an ideal gas that is trapped at every collision, and then either leaves or takes this step, on 15 sites a nm². It assumes a free way to where the path begins, which may be a ready hole in the layer, so the real chance may be orders of magnitude lower.", "collisions_per_site_and_s_at_10_Pa": [14000.0, 13000.0, 12000.0], "log10_chance_per_collision_if_the_way_in_is_free": {"rev-vdW-DF2": [-5.1, -4.9, -4.8], "r²SCAN+rVV10": [-3.9, -3.9, -3.9], "optB88-vdW": [-5.6, -5.3, -5.1], "RPBE": [-15.7, -13.6, -12.2], "range": [11.8, 9.7, 8.3], "range_without_RPBE": [1.7, 1.4, 1.2]}}}, "in_rev-vdW-DF2": {"apart": {"CH3OH*": "O to 2 Mo", "CH2OH*": "C to 1 Mo; O to 2 Mo", "H*": "H to 2 Mo"}, "along_the_path": {"before": {"eV_against_the_top_on_the_structures_mesh": -1.07, "parting_C1–H2_Å": 1.1, "bonded": "O to 2 Mo"}, "top": {"eV_against_the_top_on_the_structures_mesh": 0.0, "parting_C1–H2_Å": 1.48, "bonded": "C to 1 Mo; H to 1 Mo; O to 2 Mo"}, "after": {"eV_against_the_top_on_the_structures_mesh": -0.81, "parting_C1–H2_Å": 2.62, "bonded": "C to 2 Mo; H to 3 Mo; O to 2 Mo"}}, "at_the_top": {"bonds_to_the_slab_Å": {"C1–Mo(s)": [2.38], "H2–Mo(s)": [1.81], "O5–Mo(s)": [2.38, 2.39]}, "own_bonds_Å": {"C1–H3": 1.1, "C1–H4": 1.1, "C1–O5": 1.46, "O5–H6": 0.98}, "bader_charge_e": -0.23, "bader_charges_e": {"C1": 0.22, "H2": -0.11, "H3": 0.07, "H4": 0.09, "O5": -1.1, "H6": 0.59}, "work_function_eV": {"the_layer_alone": 5.94, "with_it": 5.14}, "wavenumbers_cm-1": "1029i 132 181 215 282 414 468 737 766 888 1100 1139 1236 1406 1695 2950 3015 3483", "to_the_nearest_spectators_Å": ["C1–O(l) 2.79", "H4–O(l) 2.83", "O5–O(l) 2.85"], "structure_Å": "C1 0.00 0.00 2.14; H2 1.14 0.27 1.24; H3 0.76 -0.07 2.94; H4 -0.84 0.63 2.48; O5 -0.45 -1.34 1.79; H6 -0.33 -2.01 2.50; Mo(s) 0.05 0.94 -0.04; Mo(s) 0.78 -1.68 -0.22; Mo(s) -1.91 -1.51 -0.10; O(l) 0.35 2.58 1.15; O(l) -2.39 2.55 1.11; O(l) 2.05 -2.52 1.07"}}, "doubts": ["The barrier to getting through the layer from the gas has no estimate here, and may be what limits this step."], "run_times": ["a search for a fragment's layers with the learned potential PET-MAD (89 atoms): 1,288 s on 16 vCPUs (AMD EPYC).", "anneals by molecular dynamics, and relaxations with a learned potential, and not DFT (76 atoms): 125 s on one shared H100.", "relaxations with a learned potential, and not DFT (76 atoms): 2 s on one shared H100.", "rev-vdW-DF2 relaxation of a slab in our DFT code, 5 runs (76 atoms): 40 to 74 s each on 16 vCPUs (AMD EPYC).", "rev-vdW-DF2 single point on a slab in our DFT code, with a search for lower electronic states, 4 runs (76 to 82 atoms): 20 to 694 s each on 16 vCPUs (AMD EPYC).", "a search for a fragment's poses with the learned potential PET-MAD (70 atoms): 112 s on 16 vCPUs (AMD EPYC).", "a search for a step's saddles with the learned potential PET-MAD, 2 runs (70 to 82 atoms): 476 to 994 s each on 16 vCPUs (AMD EPYC).", "a search for a fragment's poses among spectators with the learned potential PET-MAD (82 atoms): 244 s on 16 vCPUs (AMD EPYC).", "rev-vdW-DF2 search for a saddle and its ends in our DFT code, with the learned potential PET-MAD choosing the steps (82 atoms): 1,414 s on 16 vCPUs (AMD EPYC).", "r²SCAN+rVV10 single point on a slab in our DFT code, with a search for lower electronic states, 2 runs (76 to 82 atoms): 150 to 494 s each on 16 vCPUs (AMD EPYC, Intel Xeon).", "optB88-vdW single point on a slab in our DFT code, with a search for lower electronic states, 2 runs (76 to 82 atoms): 54 to 68 s each on 16 vCPUs (AMD EPYC).", "RPBE single point on a slab in our DFT code, with a search for lower electronic states, 2 runs (76 to 82 atoms): 35 to 163 s each on 16 vCPUs (AMD EPYC, Intel Xeon).", "rev-vdW-DF2 force constants of an adsorbate by finite differences in our DFT code (82 atoms): 944 s on 16 vCPUs (AMD EPYC)."]}